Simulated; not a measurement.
{"formula": "BP", "space_group": "F-43m", "property": "the elastic constants, and the bulk, shear and Young's moduli", "method": {"name": "small strains, starting from the crystal as relaxed in vdW-DF2", "program": "VASP 6.6.1", "run_in": "vdW-DF2", "as_run": ["VASP strained the relaxed crystal, in vdW-DF2."], "in_general": "The cell is strained slightly along each independent direction, its atoms are relaxed, and the elastic constants are read from the stresses, in the ground state's own method and magnetic order. The moduli are Hill's means for a dense polycrystal at 0 K. They say how a perfect crystal gives at first, and nothing of when it yields or breaks. Our DFT code, VASP or ABINIT gives the forces and stresses, and our own scripts fit the constants to them. Outside our DFT code they also relax the atoms, and they correct VASP's stress for its cutoff."}, "notes": ["VASP strained the relaxed crystal, in vdW-DF2."], "structure": {"cell": {"a": 4.607}, "sites": [["B", "4a", 0, 0, 0], ["P", "4c", 0.25, 0.25, 0.25]], "relaxed_in": "vdW-DF2", "starting_structure": "a measured one from the Crystallography Open Database"}, "values": {"bulk_modulus_in_GPa": 147, "shear_modulus_in_GPa": 158, "Young's_modulus_in_GPa": 349}, "notes_on_the_results": {"notes": ["Elastic constants in GPa (atoms relaxed under strains of about 1%): C₁₁ = 326, C₁₂ = 57.8, C₄₄ = 176.", "A polycrystal, by Hill's mean: bulk modulus 147 GPa, shear modulus 158 GPa, Young's modulus 349 GPa, Poisson's ratio 0.11."]}, "run_times": {"this_calculation": ["The learned potential PET-OMat, finite-difference Hessian to precondition DFT's relaxation, 2 runs (2 atoms): 6 s each on 4 vCPUs (AMD EPYC).", "VASP, vdW-DF2 relaxation in a fixed cell for the elastic constants, 2 runs (2 atoms, 9×9×9 k-mesh, 2 steps): 15 to 18 s each on 16 vCPUs (AMD EPYC).", "Together these used 9.6 vCPU-minutes."]}}